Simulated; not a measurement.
{"formula": "Sr3ScSn2O9", "space_group": "P-3m1", "property": "magnetic ground state among collinear orders", "method": {"name": "r²SCAN", "program": "dft", "known_error": "On oxides and halides that come out as metals without a U in our tests, it told rightly whether a magnet has a net moment or is an antiferromagnet in 25 of 44, and gave moments to 32 of 38 that have no magnetic order. Its competing phases and elements may have used any of our builds. Put on one zero, their energies agreed within 0.13 meV per atom in nine of ten, but about one magnetic run in fifty ended in another state."}, "notes": ["The moments are spins alone, and a site's is that within a sphere whose radius is about 0.4 of its atom's shortest bond.", "A label such as O1 counts that element's sites, in the structure's order.", "The values with spin–orbit coupling rest on a further run, with no atom moved and the spins started along c. All the others leave it out.", "r²SCAN can give a metal moments that are too large, or that the real one lacks, and can choose the wrong order."], "caution": "Some of these results are doubtful; see the notes after them.", "structure": {"cell": {"a": 5.767, "c": 7.064}, "sites": [["Sr", "1a", 0, 0, 0], ["Sr", "2d", "1/3", "2/3", 0.3392], ["Sc", "1b", 0, 0, 0.5], ["Sn", "2d", "1/3", "2/3", 0.8332], ["O", "3e", 0.5, 0, 0], ["O", "6i", 0.1679, 0.8321, 0.6686]], "relaxed_in": "r²SCAN", "starting_structure": "a calculated one from the Alexandria database"}, "values": {"magnetic_order": "ferromagnetic", "kind_of_order_is_decided_in_this_method": false, "net_moment_μB_per_formula_unit": 0.99, "magnetisation_T": 0.057, "site_moments_μB": {"O1": 0.07, "O2": 0.13}, "spin_polarisation_at_fermi_level_percent": -77, "with_spin_orbit": {"net_spin_moment_μB_per_formula_unit": 0.99}, "without_it_on_the_same_k_points": {"net_spin_moment_μB_per_formula_unit": 0.99}, "list_of_orders": [{"order": "parallel spins", "energy_meV_per_magnetic_atom": 0}, {"order": "no moments", "energy_meV_per_magnetic_atom": 2.2}]}, "ground_state": {"method": "r²SCAN", "program": "dft", "energy_above_hull_meV_per_atom": 61}, "notes_on_the_results": {"notes": ["By their coarse meshes of k-points, the list's energies can be several meV off.", "The polarisation is averaged over about 0.1 eV, and is negative since it favours the minority spin.", "The magnetic order is undecided, since the lowest states are too close to rank with confidence. One of them has no moments, and the values are for another.", "No state is clearly lower than this one, of those found from seven collinear starts. The list's distances and energies, per O, are from rougher runs with fewer k-points, on the structure relaxed from parallel spins. With the full k-points, and relaxed only where that promised a gain, the best other state lies 1.8 meV per O higher. One rougher run, whose opposed spins are slight within the atomic spheres, ended 1.8 meV per O above parallel spins, and isn't counted among the other states.", "The ground state's Fermi level lies about 0.3 eV below a gap of about 3.8 eV, with 1 hole between them for every 15 atoms. The majority spin has a gap of 4.13 eV, with the Fermi level within 0.05 eV of its lower edge. The crystal's carriers and moments are those of holes in its anions' p bands. A functional without exact exchange spreads such holes too far, and so can a hybrid on the same symmetric structure. A real crystal would probably trap them, on single anions or in bonds between two, and not be a magnetic metal."]}}